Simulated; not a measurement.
{"formula": "LaTe", "space_group": "Fm-3m", "property": "the elastic constants, and the bulk, shear and Young's moduli", "method": {"name": "small strains, starting from the crystal as relaxed in RPBE", "program": "our DFT code", "run_in": "RPBE", "as_run": ["Our DFT code strained the relaxed crystal, in RPBE."], "in_general": "The cell is strained slightly along each independent direction, its atoms are relaxed, and the elastic constants are read from the stresses, in the ground state's own method and magnetic order. The moduli are Hill's means for a dense polycrystal at 0 K. They say how a perfect crystal gives at first, and nothing of when it yields or breaks. Our DFT code, VASP or ABINIT gives the forces and stresses, and our own scripts fit the constants to them. Outside our DFT code they also relax the atoms, and they correct VASP's stress for its cutoff."}, "notes": ["Our DFT code strained the relaxed crystal, in RPBE."], "caution": "Some of these results are doubtful; see the notes after them.", "structure": {"cell": {"a": 6.547}, "sites": [["La", "4a", 0, 0, 0], ["Te", "4b", 0.5, 0.5, 0.5]], "relaxed_in": "RPBE", "starting_structure": "a measured one from the Crystallography Open Database"}, "values": {"bulk_modulus_in_GPa": 50, "shear_modulus_in_GPa": 20, "Young's_modulus_in_GPa": 53}, "notes_on_the_results": {"notes": ["Elastic constants in GPa (atoms relaxed under strains of about 2%): C₁₁ = 124, C₁₂ = 13.2, C₄₄ = 8.4.", "A polycrystal, by Hill's mean: bulk modulus 50.3 GPa, shear modulus 20.0 GPa, Young's modulus 53.1 GPa, Poisson's ratio 0.32. The crystal is so anisotropic that the mean is only a rough guide, since Reuss's and Voigt's bounds put the shear modulus between 12.8 and 27.3 GPa."]}, "run_times": {"this_calculation": ["Our DFT code, RPBE relaxation in a fixed cell for the elastic constants, 2 runs (2 atoms, 18×18×18 k-mesh, 1 step): 3 to 5 s each on 16 vCPUs."]}}